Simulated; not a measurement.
{"step": "Ni(acac)2* → Ni(CH3C(O)CC(CH3)O)(acac)* + H*", "covered_by": "C2H5*, 8 in the cell, or 4.9 a nm²", "abbreviations": {"acac": "acetylacetonate, C5H7O2"}, "face": "NiAl(110)", "about": "Part of a network of reactions for the thermal atomic layer deposition of NiAl on itself. The slab was cut from the crystal at rev-vdW-DF2's lattice (a = 2.881 Å), and is 6.2 Å thick, with its lowest 50% of atoms held and Al and Ni outermost. In rev-vdW-DF2 it had the lowest surface energy of 8 endings of 5 low-index faces that aren't polar, each in its smallest cell, at chemical potentials midway between those of the film's equilibria with its two neighbouring solids. In rev-vdW-DF2's tests of this slab with Cl, CO and an adatom, a finer k-mesh than the energies' moved an energy of adsorption by up to 0.02 eV (1.2%), a wider cell (where the site was the same) by 0.01 eV (1.1%), and more held layers by 0.04 eV (2.9%), where the percentages are of those energies' mean size.", "method": "Plane-wave PAW DFT in our DFT code. rev-vdW-DF2 made the structures and vibrations, from starts that learned potentials proposed, and r²SCAN+rVV10, optB88-vdW and RPBE are single points on those structures. optB88-vdW is close kin to rev-vdW-DF2, so their agreement shows little. RPBE has no dispersion, so it binds large fragments too weakly, to the slab and to each other. A star marks what is adsorbed. Energies are electronic, with no zero-point energy unless they say so. PET-MAD ran with D3 dispersion. The slab is Al56Ni56, with its lowest 56 atoms held, in a cell of 1.64 nm² by 27.5 Å, with a dipole correction. Its k-mesh is 2×2 shifted for structures and 3×3 for energies, which are extrapolated from a Gaussian smearing of 0.2 eV. Each energy had a search for lower electronic states. rev-vdW-DF2's also tested for a magnet, and the other methods have spin only where it found one. In a bond or a structure the slab's atoms are marked (s) and the layer's (l), and z is from the slab's highest atom under the layer alone. Atoms count as bonded within 1.22 times the sum of their covalent radii plus 0.1 Å, and hollows of different stacking aren't told apart. Wavenumbers are with the slab held still, so by the reduced mass the stretch of a bond to one of its atoms is too low, by up to about half where that atom is much the lighter. The layer is held still too, so the stretch of a heavy atom's bond to one of its light atoms can be several times too low. The layer's copies are spectators, and whatever the equation names is added to them. Every structure has that same count, which stay whole on the slab but are arranged anew, and its energy is taken against the layer alone, as its own search arranged it, which needn't be the lowest way. What is added can squeeze the spectators into the rest of a small cell, which can cost more than on a wide face at this coverage. Only a metal atom that is added, bare or in a complex, may bond to spectators, and not if one of its ligands is their like. Any other bond to one counts as another species, and so as another step. Whether such a layer would form, or last at a process's temperature, isn't tested here. Each reactant and product is at its lowest found, in a cell of its own with the whole layer. But Ni(acac)2* was sought by landing the free molecule, so a lower form may lie behind a barrier. A path may pass through such a form, and the values still count from the given one.", "the_layer_alone_in_rev-vdW-DF2": {"copies_by_their_bonds": {"C to 1 Al": 5, "C to 1 Al and 1 Ni": 2, "C to 1 Ni": 1}}, "search": "The learned potential PET-MAD began 18 scans and 40 guesses with the bonds half made, tried tops in 80 further arrangements of the spectators, and refined the lowest. DFT tried 3 of its lowest paths, and a lower one may exist. Moves between sites, of the spectators too, are taken to be faster than the step.", "known_errors": ["Against 15 barriers of small molecules on Ru, Rh, Ir and NiAl, derived from measurements (three are those of functionals that match molecular beams, one of them RPBE), the mean absolute error was 0.41 eV (46% of the mean size) in rev-vdW-DF2, 0.50 (55%) in r²SCAN+rVV10, 0.35 (39%) in optB88-vdW and 0.16 (18%) in RPBE. On average rev-vdW-DF2 put the 7 from the gas 0.56 eV (77%) too low, the 5 splittings on the surface 0.29 eV (31%) too low and the 3 recombinations 0.28 eV (22%) too high. In rev-vdW-DF2, 29 differences between them of over 0.2 eV (0.87 on average) were 58% off, and 86% had the right sign. So rev-vdW-DF2 missed our pass mark (0.2 eV and 25%, with differences under 50% off and 85% right in sign). RPBE met it. Trends between faces are barely tested. No measured case had a halogen, a precursor or a large ligand, or was on Mo or a silicide.", "In all 26 whole reactions that were checked against tabulated enthalpies (of metal halides, carbonyls and RuO₄), all four methods put the way from the gaseous precursor to the film too far uphill, by a mean 1.6 to 1.9 eV a molecule (47% to 57% of the mean size). Their spread doesn't show this error, and how it's shared among the steps is unknown.", "That check is of clean faces. Among spectators only two values were checked, water's binding among O on Ru and CO's barrier to burning among O on Rh (with 0.44 of a layer, against the measured 0.5), and the mean absolute error was 0.18 eV (20% of the mean size) in rev-vdW-DF2, 0.33 (37%) in r²SCAN+rVV10, 0.18 (21%) in optB88-vdW and 0.27 (30%) in RPBE. These are too few for a pass.", "A lower arrangement may exist. A fragment that is no step's reactant has seldom had such a start.", "Of 161 random states and tops on covered faces, a search twice as long from another seed found one lower by over 0.1 eV for 29 (18%), by 1.12 eV at most, and only a higher one for 25. It found one for 1 of the 2 that had none.", "In 14 random cases with no spin in the narrower cells, VASP's r²SCAN+rVV10 gave the saddles' heights over their two ends within 0.008 eV of this program's on average (1.0% of their mean size), and 0.04 eV at worst."], "outcome": "The top is a saddle that was converged on DFT's forces, with a negative curvature along its mode. DFT relaxations from its two sides gave the structures before and after it. Those could stop at 0.05 eV/Å, so either may be a shelf and no true minimum.", "top_above_the_reactants_eV": {"covered": {"rev-vdW-DF2": 2.12, "r²SCAN+rVV10": 1.92, "optB88-vdW": 2.26, "RPBE": 4.39, "range": "2.47 eV, 92% of their mean size (0.34 eV without RPBE)"}, "clean": {"rev-vdW-DF2": 1.68, "r²SCAN+rVV10": 2.02, "optB88-vdW": 1.84, "RPBE": 2.39}}, "top_above_the_free_molecule_eV": {"covered": {"rev-vdW-DF2": 1.37, "r²SCAN+rVV10": 1.11, "optB88-vdW": 1.21, "RPBE": 4.77, "range": "3.66 eV, 173% of their mean size (0.26 eV without RPBE)", "signs": "agree"}, "clean": {"rev-vdW-DF2": -0.09, "r²SCAN+rVV10": -0.33, "optB88-vdW": -0.19, "RPBE": 2.46}}, "rise_of_the_top_from_the_clean_face_eV": {"rev-vdW-DF2": 1.45, "r²SCAN+rVV10": 1.43, "optB88-vdW": 1.4, "RPBE": 2.31, "range": "0.91 eV, 55% of their mean size (0.05 eV without RPBE)", "signs": "agree"}, "rates": {"about": "By transition-state theory, at kT/h over the highest in free energy of the top and the two sides, with no tunnelling, diffusion or count of equivalent paths. Where two fragments meet, a constant is per site, and is to be multiplied by both coverages. The adsorbate's atoms vibrate harmonically on a rigid slab, with imaginary modes and those under 50 cm⁻¹ raised to that, which understates the entropy of what is loosely bound. They leave out the layer's own vibrations and the entropy of its arrangements. The products apart have no energy here, so no rise to them is counted.", "°C": [200, 300, 400], "forward": {"rev-vdW-DF2_zero_point_change_to_the_top_eV": -0.17, "rev-vdW-DF2_prefactor_over_the_top_at_300_°C_per_s": "1.5e+10", "log10_rate_constant_per_s": {"rev-vdW-DF2": [-10.5, -6.9, -4.3], "r²SCAN+rVV10": [-8.4, -5.1, -2.9], "optB88-vdW": [-12.0, -8.2, -5.4], "RPBE": [-34.7, -26.9, -21.4], "range": [26.3, 21.8, 18.5], "range_without_RPBE": [3.6, 3.1, 2.5]}}, "from_the_gas": {"about": "Of an ideal gas that is trapped at every collision, and then either leaves or takes this step, on 15 sites a nm². It assumes a free way to where the path begins, which may be a ready hole in the layer, so the real chance may be orders of magnitude lower.", "collisions_per_site_and_s_at_10_Pa": [5000.0, 4600.0, 4200.0], "log10_chance_per_collision_if_the_way_in_is_free": {"rev-vdW-DF2": [-21.2, -18.8, -17.1], "r²SCAN+rVV10": [-18.4, -16.5, -15.1], "optB88-vdW": [-19.6, -17.4, -15.9], "RPBE": [-57.5, -48.7, -42.5], "range": [39.1, 32.2, 27.4], "range_without_RPBE": [2.8, 2.3, 2.0]}}}, "in_rev-vdW-DF2": {"apart": {"Ni(acac)2*": "it lies clear of the slab"}, "along_the_path": {"before": {"eV_against_the_top_on_the_structures_mesh": -0.28, "parting_C8–H9_Å": 1.17, "bonded": "C to 1 Al; H to 1 Ni; C to 1 Al and 1 Ni; O to 1 Al"}, "top": {"eV_against_the_top_on_the_structures_mesh": 0.0, "parting_C8–H9_Å": 1.59, "bonded": "C to 1 Al and 1 Ni (×2); H to 1 Ni; O to 1 Al"}, "after": {"eV_against_the_top_on_the_structures_mesh": -0.54, "parting_C8–H9_Å": 2.57, "bonded": "C to 1 Al and 1 Ni; H to 1 Al and 1 Ni; C to 1 Ni; O to 1 Al"}}, "at_the_top": {"bonds_to_the_slab_Å": {"C8–Al(s)": [2.06], "C8–Ni(s)": [2.16], "H9–Ni(s)": [1.49], "C10–Ni(s)": [2.03], "C10–Al(s)": [2.52], "O15–Al(s)": [1.9]}, "own_bonds_Å": {"C2–C6": 1.5, "Ni1–O7": 1.87, "C6–O7": 1.27, "C6–C8": 1.46, "C8–C10": 1.52, "C10–C11": 1.52, "Ni1–O15": 1.92, "C10–O15": 1.45, "C16–C20": 1.51, "Ni1–O21": 1.85, "C20–O21": 1.28, "C20–C22": 1.4, "C22–C24": 1.4, "C24–C25": 1.5, "Ni1–O29": 1.84, "C24–O29": 1.29}, "bader_charge_e": -1.45, "bader_charges_e": {"Ni1": 1.01, "C2": -0.01, "C6": 0.76, "O7": -1.08, "C8": -0.67, "C10": 0.25, "C11": 0.02, "O15": -1.2, "C16": 0.02, "C20": 0.75, "O21": -1.07, "C22": -0.06, "C24": 0.72, "C25": 0.02, "O29": -1.08}, "work_function_eV": {"the_layer_alone": 4.01, "with_it": 3.67}, "wavenumbers_cm-1": "877i 43 59 73 79 87 97 110 139 150 166 176 182 192 199 208 226 238 243 263 269 285 312 355 366 406 433 445 460 472 534 555 596 632 646 662 679 682 727 763 794 874 925 933 939 989 1000 1005 1006 1011 1013 1017 1048 1114 1175 1220 1273 1334 1343 1344 1346 1391 1393 1408 1410 1414 1415 1421 1426 1443 1447 1511 1529 1920 2881 2903 2948 2951 2970 2985 3010 3021 3021 3050 3058 3063 3114", "to_the_nearest_spectators_Å": ["H14–H(l) 1.88", "H9–H(l) 2.09", "H14–H(l) 2.14"], "structure_Å": "Ni1 0.00 0.00 3.43; C2 -1.38 3.89 2.89; H3 -2.24 3.95 3.57; H4 -0.51 4.31 3.41; H5 -1.63 4.49 2.00; C6 -1.15 2.45 2.54; O7 -0.60 1.77 3.46; C8 -1.61 1.85 1.29; H9 -0.10 1.48 0.93; C10 -1.99 0.38 1.47; C11 -3.01 0.09 2.56; H12 -2.58 0.29 3.56; H13 -3.32 -0.97 2.54; H14 -3.92 0.69 2.44; O15 -0.81 -0.41 1.74; C16 2.43 0.51 6.75; H17 1.85 1.32 7.21; H18 3.29 0.98 6.24; H19 2.81 -0.17 7.53; C20 1.59 -0.20 5.73; O21 0.99 0.56 4.90; C22 1.50 -1.60 5.73; H23 1.99 -2.16 6.53; C24 0.81 -2.32 4.75; C25 0.62 -3.81 4.91; H26 1.33 -4.23 5.63; H27 -0.40 -4.00 5.28; H28 0.72 -4.31 3.94; O29 0.26 -1.81 3.71; Al(s) -2.71 2.76 -0.18; Ni(s) -0.36 1.95 -0.46; Al(s) -0.32 -0.70 -0.07; Ni(s) -2.69 0.09 -0.42; H(l) -4.01 2.51 1.97; H(l) 1.30 2.58 2.02; H(l) -6.06 0.61 2.51"}}, "notes": ["Ni(acac)2* is bound differently on the clean face (Ni to 2 Al and 2 Ni; O to 1 Al (×2)), so the two faces' values are of unlike states.", "In RPBE the reactant lies above the free molecule at this structure, so barriers and rates from that state mean little there."], "run_times": ["a search for a fragment's layers with the learned potential PET-MAD (238 atoms): 16,288 s on 16 vCPUs (Intel Xeon).", "anneals by molecular dynamics, and relaxations with a learned potential, and not DFT (168 atoms): 111 s on one shared H100.", "relaxations with a learned potential, and not DFT (168 atoms): 2 s on one shared H100.", "rev-vdW-DF2 relaxation of a slab in our DFT code, 4 runs (168 atoms): 403 to 676 s each on 16 vCPUs (AMD EPYC, Intel Xeon).", "rev-vdW-DF2 single point on a slab in our DFT code, with a search for lower electronic states, 4 runs (168 to 197 atoms): 129 to 1,716 s each on 16 vCPUs (AMD EPYC, Intel Xeon).", "a search for a fragment's poses with the learned potential PET-MAD (141 atoms): 1,424 s on 16 vCPUs (AMD EPYC).", "a search for a step's saddles with the learned potential PET-MAD, 2 runs (141 to 197 atoms): 2,916 to 6,571 s each on 16 vCPUs (AMD EPYC, Intel Xeon).", "a search for a fragment's poses among spectators with the learned potential PET-MAD (197 atoms): 4,286 s on 16 vCPUs (Intel Xeon).", "rev-vdW-DF2 search for a saddle and its ends in our DFT code, with the learned potential PET-MAD choosing the steps (197 atoms): 3,527 s on 16 vCPUs (AMD EPYC).", "r²SCAN+rVV10 single point on a slab in our DFT code, with a search for lower electronic states, 2 runs (168 to 197 atoms): 371 to 1,048 s each on 16 vCPUs (AMD EPYC, Intel Xeon).", "optB88-vdW single point on a slab in our DFT code, with a search for lower electronic states, 2 runs (168 to 197 atoms): 121 to 185 s each on 16 vCPUs (AMD EPYC, Intel Xeon).", "RPBE single point on a slab in our DFT code, with a search for lower electronic states, 2 runs (168 to 197 atoms): 119 to 142 s each on 16 vCPUs (AMD EPYC, Intel Xeon).", "rev-vdW-DF2 force constants of an adsorbate by finite differences in our DFT code, 5 runs (197 atoms): 1,131 to 4,122 s each on 16 vCPUs (AMD EPYC, Intel Xeon)."]}